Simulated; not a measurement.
{"formula": "V2Ni3Pt", "space_group": "Pmm2", "property": "Bader charges", "method": {"name": "r²SCAN, with Bader's analysis of the density", "program": "our DFT code", "known_error": "In our tests on over 100 crystals, our DFT code's and VASP's mean charges of an element differed by 0.01 e in the median, and by about 0.3 e at most, in perchlorates, where our DFT code's match a calculation with all the electrons."}, "notes": ["Sites are numbered by element in the order of the structure's list, and are given only where an element's atoms differ by 0.05 e or more.", "A Bader charge is not an oxidation state: in a salt it's usually smaller, and in an alloy it also counts how the atoms share the space.", "Our own script averages the atoms' charges, and gives any maximum of the density on a bond between two like atoms of a non-metal or metalloid to those atoms.", "Electrons between the atoms, as in an electride, count as an atom's unless the density has a maximum there.", "The values leave out spin–orbit coupling."], "caution": "The crystal's structure or ground state is in some doubt; see the notes after the results.", "values": {"mean_charges_e": {"V": 1.1, "Ni": -0.4, "Pt": -0.99}, "charges_of_unlike_sites_e": {"V1": 1.15, "V2": 1.05, "Ni1": -0.48, "Ni2": -0.29, "Ni3": -0.44}, "mean_basin_volumes_Å3": {"V": 9.4, "Ni": 11.9, "Pt": 17.5}}, "structure": {"cell": {"a": 2.629, "b": 3.52, "c": 7.803}, "sites": [["V", "1a", 0, 0, 0], ["V", "1d", 0.5, 0.5, 0.4752], ["Ni", "1a", 0, 0, 0.3134], ["Ni", "1a", 0, 0, 0.6315], ["Ni", "1d", 0.5, 0.5, 0.1612], ["Pt", "1d", 0.5, 0.5, 0.8195]], "relaxed_in": "r²SCAN", "starting_structure": "a calculated one from the Open Quantum Materials Database"}, "ground_state": {"method": "r²SCAN", "program": "our DFT code", "energy_above_hull_meV_per_atom": 47, "magnetic_order": "antiferromagnetic", "kind_of_order_is_decided_in_this_method": false}, "notes_on_the_results": {"notes": ["The remaining notes are on the crystal's structure and ground state.", "The magnetic order is undecided, since the lowest states are too close to rank with confidence. DFT often gives a metal weak moments that the real one lacks, so this one's may not be real."]}, "run_times": {"this_property": ["Our DFT code, r²SCAN single point with Bader charges (24 atoms, 336 k-points, spin-polarised): 6.4 min on 16 vCPUs (AMD EPYC)."]}}